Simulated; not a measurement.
{"material": "amorphous SiO₂/largely crystalline HfO₂ with an oxide layer of Eu, at 3.6×10¹⁴ cations/cm²", "family": "thinner and thicker dipole layers between amorphous silica and largely crystalline hafnia", "design": {"dopant": "Eu", "codopant": null, "share": 50, "cations": 4}, "added_cations_1e14_per_cm2": {"Eu": 3.63}, "method": "Learned potentials made this structure. NEP89 quenched the two films, and PET-MAD relaxed them, and then, with every mass set to 25 u, melted the middle of the stack at 5000 K, held it at 3200 K for 4.5 ps, cooled it to 1400 K in 9 ps and then to 100 K, and relaxed it. r²SCAN in VASP at 420 eV (PAW, Γ point, dipole correction) then relaxed it for up to 12 steps, towards 0.12 eV/Å. Atoms tagged 0 stayed where the potentials put them, and those tagged 2 moved as one body. A threshold shift is the vacuum step of a blank, which is the same stack with a layer of HfO₂, less this stack's. The learned potential is poor for open 4f shells, so it melted Y in place of Eu, and only the DFT relaxation tells the two apart. There Eu is trivalent, with its 4f electrons held in the core, so their levels are left out of the gap. Our DFT code has no PAW file of Eu, Gd or Yb with 4f in the core, so VASP calculated these cells. The undoped ones are our DFT code's. The blank's layer has as many cations as this one. What HSE06 adds to the blank is taken from a blank with eight. No cell was tested for whether bonds still join the silica to the hafnia.", "check_against_measurements": "At this dose the method failed its check. With La, Al and Y, mean shifts from the blank were 0.165 V off, where predicting no shift gives 0.166, though the three came out in the measured order. From the stack with no layer, which wasn't the check's zero, they were 0.05 V off. The measured values were interpolated or scaled from other doses, and the other elements and quantities are unchecked at this one. No measured shift was compared for Eu.", "limits": "There is no silicon channel, gate metal or fixed charge, and the layer was put at the interface by hand. The potentials have no explicit long-range electrostatics. PET-MAD's energies favour large dipoles more than r²SCAN's do, so it probably exaggerates differences between layers. The slab's free faces can set its gap. The melt's height is fixed by an assumed volume for each oxide, which the added thickness mostly repeats.", "note": "This is one small glass. Its step scatters from glass to glass by 0.6 to 1.2 V, depending on the layer, so only the mean of many is a prediction. A state's shares are of its weight inside VASP's PAW spheres, and another division would give other shares.", "zero_of_the_shifts": "The blank only adds HfO₂ to HfO₂, which should shift nothing, yet its vacuum step lies 0.21 ± 0.05 V from that of the stack with no layer, for an unknown cause. So the zero of these shifts is unsure by about that much, and those from the blank were mostly more negative than the measured ones.", "threshold_shift_of_all_cells_V": {"mean": -0.26, "standard_error": 0.078, "cells": 127, "mean_from_the_stack_with_no_layer": -0.049}, "r2SCAN": {"vacuum_step_hafnia_less_silica_eV": -0.228, "slab_gap_eV": 4.167, "highest_filled_state_shares": {"Si": 0.0, "O": 0.92, "Hf": 0.08, "Eu": 0.0}, "lowest_empty_state_shares": {"Si": 0.14, "O": 0.36, "Hf": 0.15, "Eu": 0.36}, "threshold_shift_V": -1.635, "largest_force_left_eV_per_angstrom": 0.07, "dopants": {"Eu": {"effective_coordination_number": 4.36, "oxygen_bond_angstrom": 2.284, "share_of_its_oxygens_on_Si": 0.5, "share_of_its_oxygens_on_Hf": 0.62}}, "Si_O_Si_bridges": 43, "oxygens_on_one_Si": 10, "O_O_bonds": 0}, "structure_from_the_learned_potentials": {"cell_angstrom": [10.5, 10.5, 28.0], "elements": "Si O Si O O O O O O Si O O O O Si Si O Si O Si O O O O Si O Si Si O O Si O O Si Si Si O O O Si O Si O O O Si Si Si Si O O O O O O O O O O O Si Si O O Si O O Si O O O O Hf O O O O O O O O O O O Hf Hf Hf O Hf O O O O O Hf Hf O O Hf O Hf O O O Hf O O O O Hf Hf O O Hf O O O O Hf Hf O O Hf Hf O O Hf O O Hf O O O Hf Hf O O O Hf O Hf O Hf O O O O Eu O O O Eu Eu Eu", "tags": "1110101011001010111000011000011000001001101011011110011011100010000111001111212221121112122211122121222212112221222121112112111221111221122122221111111111", "positions_angstrom": [[6.299, 9.666, 10.915], [0.096, 0.918, 10.453], [5.004, 2.006, 11.505], [9.895, 1.526, 6.229], [10.257, 8.11, 14.048], [2.95, 8.216, 5.507], [6.262, 2.78, 12.273], [3.954, 6.67, 8.932], [8.375, 4.221, 12.552], [0.38, 0.472, 12.01], [7.539, 0.433, 5.46], [5.524, 9.154, 5.432], [1.58, 7.249, 11.759], [8.316, 4.594, 7.872], [0.203, 8.089, 15.581], [4.426, 3.384, 8.755], [3.668, 1.963, 12.461], [7.249, 4.263, 9.063], [2.015, 2.562, 10.4], [0.412, 2.685, 6.772], [1.203, 8.597, 7.418], [1.874, 0.763, 8.396], [1.94, 2.366, 6.355], [6.981, 5.128, 10.48], [7.345, 3.794, 11.417], [10.326, 4.081, 6.207], [7.068, 9.426, 5.902], [8.041, 10.284, 8.502], [0.317, 2.795, 8.401], [5.551, 8.541, 10.034], [2.521, 8.627, 11.709], [9.375, 7.399, 7.452], [2.1, 6.208, 7.001], [9.219, 7.242, 5.835], [4.06, 9.236, 6.161], [2.875, 1.327, 7.206], [4.118, 6.328, 14.914], [3.12, 4.274, 8.426], [8.546, 5.795, 5.51], [9.225, 5.639, 12.753], [5.382, 0.514, 11.078], [1.636, 7.568, 6.228], [6.643, 9.161, 12.414], [5.764, 4.244, 8.401], [7.711, 2.964, 10.028], [2.241, 2.752, 11.98], [8.265, 1.59, 6.337], [4.206, 8.253, 9.19], [0.559, 6.737, 10.56], [4.636, 2.969, 10.291], [7.626, 10.084, 10.048], [0.289, 7.352, 5.302], [3.415, 0.221, 6.162], [9.9, 5.892, 11.247], [3.013, 8.803, 10.16], [9.588, 9.929, 8.166], [7.511, 9.432, 15.004], [1.57, 9.88, 12.048], [9.517, 10.466, 12.667], [7.849, 1.303, 7.916], [10.303, 8.498, 8.216], [2.657, 5.803, 8.476], [1.431, 5.885, 9.517], [7.112, 9.356, 7.534], [8.732, 4.411, 6.328], [4.313, 8.902, 7.712], [8.168, 8.371, 5.3], [1.026, 1.736, 9.408], [3.64, 8.378, 12.815], [10.478, 8.038, 9.766], [4.19, 2.051, 7.852], [7.878, 3.098, 5.836], [4.442, 10.316, 17.103], [6.101, 5.986, 16.86], [0.776, 5.865, 18.927], [2.823, 5.388, 17.496], [0.825, 4.316, 22.698], [2.097, 4.067, 15.443], [4.326, 4.316, 22.699], [0.826, 9.565, 22.699], [9.578, 1.907, 20.689], [4.661, 0.7, 18.903], [10.38, 5.36, 13.802], [7.826, 9.564, 22.698], [7.908, 9.776, 17.095], [4.344, 4.862, 16.265], [6.172, 7.239, 18.502], [4.328, 9.565, 22.699], [2.474, 7.126, 18.58], [6.077, 9.882, 20.879], [6.075, 1.909, 20.69], [9.578, 9.882, 20.878], [5.809, 8.764, 17.133], [9.638, 0.348, 17.119], [8.527, 8.844, 13.407], [2.576, 8.414, 22.27], [4.323, 7.124, 22.636], [9.412, 5.531, 17.086], [9.577, 3.165, 22.272], [8.002, 3.143, 18.541], [4.327, 5.75, 21.169], [7.829, 4.315, 22.7], [7.829, 7.123, 22.639], [4.328, 1.875, 22.646], [9.535, 7.12, 18.463], [2.576, 4.634, 20.88], [4.572, 10.475, 15.016], [3.084, 8.919, 17.752], [9.578, 4.629, 20.876], [6.077, 3.164, 22.272], [9.578, 8.414, 22.27], [7.81, 0.624, 18.989], [0.827, 7.123, 22.643], [4.328, 0.503, 21.173], [2.571, 7.16, 20.685], [4.372, 6.565, 19.072], [0.828, 1.874, 22.645], [2.68, 0.918, 16.794], [7.59, 4.564, 17.191], [1.277, 10.101, 17.581], [2.578, 1.912, 20.691], [6.406, 0.897, 16.828], [9.611, 1.812, 18.557], [2.577, 3.166, 22.274], [0.75, 0.748, 19.123], [0.219, 3.078, 17.524], [0.877, 4.808, 16.96], [6.078, 4.632, 20.881], [6.078, 7.158, 20.687], [6.218, 2.016, 18.612], [7.742, 5.944, 19.003], [7.919, 8.438, 18.605], [5.547, 3.631, 17.652], [7.828, 0.5, 21.172], [0.826, 5.752, 21.169], [1.088, 9.425, 15.732], [8.195, 6.88, 13.01], [7.827, 1.873, 22.641], [0.828, 0.502, 21.172], [9.388, 8.176, 16.594], [7.829, 5.749, 21.17], [9.58, 7.157, 20.687], [6.077, 8.415, 22.269], [2.578, 9.886, 20.882], [1.103, 6.772, 15.96], [7.558, 3.472, 15.58], [1.128, 1.789, 12.782], [5.154, 8.461, 14.316], [4.566, 3.088, 15.167], [2.352, 4.213, 12.525], [0.72, 8.372, 18.557], [1.967, 5.85, 13.879], [2.738, 1.976, 14.928], [6.353, 1.968, 14.864]]}, "structure_after_r2SCAN": {"cell_angstrom": [10.5, 10.5, 28.0], "elements": "Si O Si O O O O O O Si O O O O Si Si O Si O Si O O O O Si O Si Si O O Si O O Si Si Si O O O Si O Si O O O Si Si Si Si O O O O O O O O O O O Si Si O O Si O O Si O O O O Hf O O O O O O O O O O O Hf Hf Hf O Hf O O O O O Hf Hf O O Hf O Hf O O O Hf O O O O Hf Hf O O Hf O O O O Hf Hf O O Hf Hf O O Hf O O Hf O O O Hf Hf O O O Hf O Hf O Hf O O O O Eu O O O Eu Eu Eu", "tags": "1110101011001010111000011000011000001001101011011110011011100010000111001111212221121112122211122121222212112221222121112112111221111221122122221111111111", "positions_angstrom": [[6.362, 9.653, 10.924], [0.089, 0.978, 10.439], [5.078, 2.019, 11.508], [9.895, 1.526, 6.229], [10.5, 8.266, 13.91], [2.95, 8.216, 5.507], [6.334, 2.844, 12.23], [3.954, 6.67, 8.932], [8.463, 4.259, 12.549], [0.419, 0.564, 11.995], [7.539, 0.433, 5.46], [5.524, 9.154, 5.432], [1.635, 7.323, 11.686], [8.316, 4.594, 7.872], [0.546, 8.353, 15.414], [4.426, 3.384, 8.755], [3.725, 1.998, 12.43], [7.251, 4.281, 9.06], [2.082, 2.566, 10.344], [0.412, 2.685, 6.772], [1.203, 8.597, 7.418], [1.874, 0.763, 8.396], [1.94, 2.366, 6.355], [7.012, 5.17, 10.467], [7.431, 3.857, 11.406], [10.326, 4.081, 6.207], [7.068, 9.426, 5.902], [8.041, 10.284, 8.502], [0.317, 2.795, 8.401], [5.579, 8.554, 10.031], [2.552, 8.712, 11.673], [9.375, 7.399, 7.452], [2.1, 6.208, 7.001], [9.219, 7.242, 5.835], [4.06, 9.236, 6.161], [2.875, 1.327, 7.206], [4.458, 6.515, 14.806], [3.12, 4.274, 8.426], [8.546, 5.795, 5.51], [9.361, 5.659, 12.815], [5.473, 0.509, 11.16], [1.636, 7.568, 6.228], [6.79, 9.111, 12.381], [5.764, 4.244, 8.401], [7.772, 3.008, 10.022], [2.305, 2.803, 11.918], [8.265, 1.59, 6.337], [4.231, 8.257, 9.189], [0.582, 6.768, 10.553], [4.693, 2.933, 10.266], [7.663, 10.087, 10.045], [0.289, 7.352, 5.302], [3.415, 0.221, 6.162], [9.934, 5.938, 11.266], [3.052, 8.867, 10.124], [9.588, 9.929, 8.166], [7.798, 9.584, 14.957], [1.609, 9.972, 11.977], [9.558, 10.57, 12.659], [7.849, 1.303, 7.916], [10.303, 8.498, 8.216], [2.657, 5.803, 8.476], [1.425, 5.893, 9.504], [7.112, 9.356, 7.534], [8.732, 4.411, 6.328], [4.313, 8.902, 7.712], [8.168, 8.371, 5.3], [1.043, 1.751, 9.4], [3.66, 8.433, 12.788], [10.481, 8.057, 9.761], [4.19, 2.051, 7.852], [7.878, 3.098, 5.836], [4.794, 10.594, 17.007], [6.481, 6.268, 16.721], [1.178, 6.157, 18.773], [3.204, 5.681, 17.352], [1.243, 4.626, 22.526], [2.434, 4.344, 15.353], [4.745, 4.626, 22.526], [1.244, 9.875, 22.527], [9.996, 2.216, 20.517], [5.054, 1.015, 18.768], [10.591, 5.408, 13.779], [8.244, 9.874, 22.526], [8.265, 10.044, 16.997], [4.728, 5.097, 16.178], [6.57, 7.508, 18.371], [4.746, 9.874, 22.527], [2.884, 7.407, 18.432], [6.495, 10.192, 20.707], [6.493, 2.219, 20.517], [9.996, 10.191, 20.706], [6.166, 9.063, 17.108], [9.998, 0.632, 16.958], [8.695, 8.882, 13.391], [2.994, 8.724, 22.098], [4.741, 7.434, 22.464], [9.8, 5.825, 16.956], [9.996, 3.475, 22.099], [8.402, 3.405, 18.335], [4.745, 6.059, 20.996], [8.247, 4.625, 22.527], [8.247, 7.433, 22.467], [4.746, 2.185, 22.474], [9.935, 7.41, 18.325], [2.994, 4.944, 20.708], [4.865, 10.721, 14.945], [3.442, 9.162, 17.545], [9.996, 4.939, 20.704], [6.495, 3.474, 22.1], [9.996, 8.724, 22.098], [8.209, 0.907, 18.839], [1.245, 7.433, 22.471], [4.746, 0.812, 21.001], [2.989, 7.47, 20.513], [4.775, 6.834, 18.913], [1.246, 2.184, 22.473], [3.017, 1.16, 16.746], [7.985, 4.871, 17.05], [1.603, 10.335, 17.403], [2.997, 2.222, 20.519], [6.782, 1.157, 16.702], [10.011, 2.084, 18.401], [2.995, 3.476, 22.102], [1.133, 0.997, 18.944], [0.614, 3.353, 17.39], [1.244, 5.097, 16.857], [6.496, 4.942, 20.709], [6.496, 7.467, 20.515], [6.626, 2.297, 18.46], [8.147, 6.226, 18.852], [8.32, 8.705, 18.475], [5.94, 3.912, 17.517], [8.246, 0.809, 21.0], [1.244, 6.061, 20.997], [1.43, 9.7, 15.512], [8.348, 6.893, 13.152], [8.245, 2.183, 22.469], [1.246, 0.812, 21.0], [9.786, 8.479, 16.486], [8.247, 6.058, 20.998], [9.998, 7.467, 20.515], [6.495, 8.724, 22.097], [2.996, 10.196, 20.71], [1.451, 7.037, 15.794], [7.934, 3.806, 15.436], [1.166, 1.888, 12.72], [5.325, 8.595, 14.267], [4.893, 3.354, 15.054], [2.488, 4.272, 12.415], [1.122, 8.634, 18.412], [2.252, 6.041, 13.749], [3.009, 2.216, 14.859], [6.734, 2.248, 14.716]]}, "run_times": ["melt and quench of 2 cells with the learned potential PET-MAD, 64 runs (154 atoms): 1,886 to 5,614 s each on 4 vCPUs (AMD EPYC, Intel Xeon).", "r²SCAN relaxation in VASP, 127 runs (154 atoms): 874 to 3,984 s each on 16 vCPUs (AMD EPYC, Intel Xeon).", "HSE06 single point in VASP, 4 runs (154 atoms): 1,485 to 1,872 s each on 16 vCPUs (AMD EPYC, Intel Xeon)."]}